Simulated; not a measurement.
{"formula": "BaB6", "space_group": "Pm-3m", "property": "the elastic constants, and the bulk, shear and Young's moduli", "method": {"name": "small strains, starting from the crystal as relaxed in revPBE", "program": "our DFT code", "run_in": "revPBE", "as_run": ["Our DFT code strained the relaxed crystal, in revPBE."], "in_general": "The cell is strained slightly along each independent direction, its atoms are relaxed, and the elastic constants are read from the stresses, in the ground state's own method and magnetic order. The moduli are Hill's means for a dense polycrystal at 0 K. They say how a perfect crystal gives at first, and nothing of when it yields or breaks. Our DFT code, VASP or ABINIT gives the forces and stresses, and our own scripts fit the constants to them. Outside our DFT code they also relax the atoms, and they correct VASP's stress for its cutoff."}, "notes": ["Our DFT code strained the relaxed crystal, in revPBE."], "structure": {"cell": {"a": 4.292}, "sites": [["Ba", "1a", 0, 0, 0], ["B", "6f", 0.2053, 0.5, 0.5]], "relaxed_in": "revPBE", "starting_structure": "a measured one from the Crystallography Open Database"}, "values": {"bulk_modulus_in_GPa": 139, "shear_modulus_in_GPa": 126, "Young's_modulus_in_GPa": 290}, "notes_on_the_results": {"notes": ["Elastic constants in GPa (atoms relaxed under strains of about 1%): C₁₁ = 371, C₁₂ = 22.9, C₄₄ = 101.", "A polycrystal, by Hill's mean: bulk modulus 139 GPa, shear modulus 126 GPa, Young's modulus 290 GPa, Poisson's ratio 0.15."]}, "run_times": {"this_calculation": ["Our DFT code, revPBE relaxation in a fixed cell for the elastic constants, 2 runs (7 atoms, 16×16×16 k-mesh): 12 s (4 steps) and 19 s (3 steps) on 16 vCPUs."]}}